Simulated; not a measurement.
{"formula": "BaHgSnSe4", "space_group": "Ama2", "property": "orbital make-up of the electronic states", "method": {"name": "r²SCAN+rVV10, with Löwdin's projections of the states", "program": "our DFT code", "known_error": "In our tests on 61 crystals, our DFT code and VASP agreed within 0.05 eV on a centre and 1 point on a share nine times in ten, but another choice of orbitals often changes a share by 10 to 60% of itself, and typically moves a centre by 0.1 eV, or by 0.3 for an early metal's d and 0.7 for a metal's p."}, "notes": ["Our DFT code projects the states on free atoms' orbitals, made orthogonal by Löwdin's method, and our own script averages over energy, so counts and shares are approximate.", "A shell's centre is the mean energy of the middle 80% of its filled states, over all its element's atoms, and its marks are the means around their 10% and 90% points. Its count includes its share of the bonds, so a formally empty shell has one too.", "Energies are from the valence-band top, and states are counted down to −17 eV. A shell may have gaps between its marks, so its centre is a mean and needn't be a level. Weight in a distant band can pull a mark far out, and the centre too.", "The shares of the highest filled and the lowest empty state are means over any states that are degenerate with them. Those within 0.3 eV can differ, since a flatter band nearby can outweigh that state.", "The rest of the states lies in shells that aren't named, such as most elements' outer s, or in no orbital, as between the atoms. At the lowest empty state it is so large that the named shells are a poor description. Most metals' empty p shells aren't projected on, so their neighbours' counts and shares take in part of that weight.", "The empty d shell of Ba is projected on for the shares, and not for the counts.", "The d shell of Ba is wide enough to take in part of the neighbours' states, so its weight in the filled states can be too high.", "These states are calculated without spin–orbit coupling, which would split Ba 5p, Hg 5d, Se 4p and Sn 5p.", "The remaining notes are on the crystal's structure and ground state.", "The gap in r²SCAN+rVV10 is typically 20 to 30% too narrow, by our tests."], "structure": {"cell": {"a": 11.316, "b": 11.269, "c": 6.88}, "sites": [["Ba", "4a", 0, 0, 0], ["Hg", "4b", 0.25, 0.1717, 0.4421], ["Sn", "4b", 0.25, 0.2837, 0.9836], ["Se", "4b", 0.25, 0.0888, 0.7877], ["Se", "4b", 0.25, 0.4457, 0.738], ["Se", "8c", 0.0755, 0.2643, 0.2162]], "relaxed_in": "r²SCAN+rVV10", "starting_structure": "a calculated one, made by putting other elements into a structure from the Materials Project or the Crystallography Open Database and relaxing it with the learned potential PET-OMat"}, "values": {"filled_shells": {"Ba 5p": {"electrons_per_atom": 6.0, "centre_eV": -12.26, "lower_mark_eV": -13.0, "upper_mark_eV": -11.6}, "Hg 5d": {"electrons_per_atom": 10.0, "centre_eV": -6.14, "lower_mark_eV": -6.6, "upper_mark_eV": -5.2}, "Sn 5s": {"electrons_per_atom": 1.3, "centre_eV": -7.8, "lower_mark_eV": -13.2, "upper_mark_eV": -5.5}, "Sn 5p": {"electrons_per_atom": 2.1, "centre_eV": null, "lower_mark_eV": null, "upper_mark_eV": -2.1}, "Se 4p": {"electrons_per_atom": 4.8, "centre_eV": -1.77, "lower_mark_eV": -4.7, "upper_mark_eV": -0.5}}, "shares_within_0.3_eV_of_the_valence_band_top_percent": {"Se 4p": 90, "Hg 5d": 4, "Ba 5d": 2, "Sn 5p": 1, "the rest": 3}, "shares_within_0.3_eV_of_the_conduction_band_bottom_percent": {"Se 4p": 42, "Sn 5s": 20, "Ba 5d": 9, "Sn 5p": 3, "the rest": 27}, "shares_of_the_highest_filled_state_percent": {"Se 4p": 91, "Hg 5d": 5, "Ba 5d": 1, "Sn 5p": 1, "the rest": 2}, "shares_of_the_lowest_empty_state_percent": {"Se 4p": 36, "Sn 5s": 12, "Hg 5d": 1, "the rest": 51}}, "ground_state": {"method": "r²SCAN+rVV10", "program": "our DFT code", "energy_above_hull_meV_per_atom": 0, "magnetic_order": "none"}, "notes_on_the_results": {"notes": ["Part of Sn 5p lies far down, among the s bands, which pull its lower mark down to −12.5 eV, and can pull its centre too, which comes out at −5.07 eV, so neither is given as a value.", "The highest energy at which Ba 5p holds most of the states is −11.92 eV, with no empty range between that and the next filled states."]}, "run_times": {"this_property": ["Our DFT code, r²SCAN+rVV10 single point with density of states, 2 runs (14 atoms, 75 k-points, 500-point k-mesh for the density of states): 2.4 to 3.1 min each on 16 vCPUs (Intel Xeon).", "Of these, the runs added for the analysis of the shells (methods run: r²SCAN+rVV10) used 50 vCPU-minutes.", "Of these, the runs added for the analysis of the band edges (methods run: r²SCAN+rVV10) used 38 vCPU-minutes.", "A calculation may also rest on runs that weren't added for it."]}}